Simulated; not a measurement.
{"formula": "Ti(HPO3)2", "space_group": "P-3", "property": "relaxed structure and formation energy", "method": {"name": "r²SCAN+U+rVV10 (U = 1.4 eV on Ti)", "program": "dft", "known_error": "On oxides and halides with a U in our tests, it missed measured formation enthalpies by 0.03 eV per atom and volumes by 2% on average. Its competing phases and elements may have used any of our builds. Put on one zero, their energies agreed within 0.13 meV per atom in nine of ten, but about one magnetic run in fifty ended in another state."}, "notes": ["A learned potential took the relaxation's first steps, and DFT finished it. No distortion of lower symmetry was looked for, except any that an order of spins or orbitals brings, so the crystal may be unstable against one.", "The hull is built from a list of measured and predicted phases of these elements, in the same method. Most of those were relaxed by a learned potential and then loosely by DFT, which in a few left the potential's cell as it was.", "The energies of the metals with a U, and of O₂, F₂ and Cl₂, each have a shift that is fitted to measured formation enthalpies.", "The formation energy is relative to Ti's fitted energy, H₂ molecules, black P (measured enthalpies usually start from red P or else from white P, which lies higher) and O₂'s fitted energy.", "Our list of phases has no other structure of this formula, so none was compared.", "In our tests on oxides, the gap in r²SCAN with a U missed measured ones by 0.5 eV on average, and was about as often too wide as too narrow."], "structure": {"cell": {"a": 5.059, "c": 5.647}, "sites": [["Ti", "1a", 0, 0, 0], ["H", "2d", "1/3", "2/3", 0.523], ["P", "2d", "1/3", "2/3", 0.2762], ["O", "6g", 0.0882, 0.3479, 0.1987]], "relaxed_in": "r²SCAN+U+rVV10 (U = 1.4 eV on Ti)", "before_relaxation": {"source": "a calculated one from the Alexandria database", "space_group": "P-3", "cell": {"a": 5.214, "c": 6.11}, "sites": [["Ti", "1a", 0, 0, 0], ["H", "2d", "1/3", "2/3", 0.4859], ["P", "2d", "1/3", "2/3", 0.256], ["O", "6g", 0.1175, 0.3468, 0.1855]]}}, "values": {"formation_energy_eV_per_atom": -2.191, "energy_above_hull_meV_per_atom": 0, "band_gap_eV": 3.63, "gap_is_direct": false, "least_direct_gap_eV": 3.69, "density_g_per_cm3": 2.76, "volume_Å3_per_atom": 11.38, "magnetic_order": "none", "dimensions_of_bonding": 2, "is_polar": false, "nearest_neighbours_Å": {"H–P": 1.39, "P–O": 1.53, "Ti–O": 1.94}, "neighbours": {"Ti": "6 O at 1.94 Å [TiO₆ octahedron]", "H": "1 P at 1.39 Å", "P": "1 H at 1.39 Å and 3 O at 1.53 Å", "O": "1 P at 1.53 Å and 1 Ti at 1.94 Å (P–O–Ti 145°)"}, "lowest_mixture_of_other_formulas": [{"formula": "TiP2O7", "space_group": "P2_1/c", "share_of_atoms": 0.353, "formation_energy_eV_per_atom": -2.734, "structure_is_by_analogy": true}, {"formula": "TiPO4", "space_group": "Cmcm", "share_of_atoms": 0.242, "formation_energy_eV_per_atom": -2.872, "structure_is_from": "the Materials Project"}, {"formula": "Ti(HPO4)2·H2O", "space_group": "P2_1/c", "share_of_atoms": 0.242, "formation_energy_eV_per_atom": -2.136, "structure_is_from": "the Materials Project"}, {"formula": "PH3", "space_group": "Pnma", "share_of_atoms": 0.162, "formation_energy_eV_per_atom": -0.027, "structure_is_from": "our own calculations"}], "energy_above_that_mixture_meV_per_atom": -6}, "notes_on_the_results": {"notes": ["Through its 6 O, Ti shares corners with 6 P. Through its 1 H and 3 O, P shares corners with 3 Ti.", "The strongest bonds, judged by their lengths, form layers, and the shortest contact between those is H–O at 2.62 Å. Between atoms other than H it is P–O at 3.63 Å.", "No moments survive from a start with parallel spins.", "Occupations of the d shells' natural orbitals, out of 1 for each spin, with U = 1.4 eV on Ti: Ti, 0.28 × 2, 0.16, 0.15 × 2 in both spins.", "The band gap is indirect, from a point near k = (0.25, −0.04, 0.13) to L. The least direct gap lies at a point near k = (0.29, 0, 0.12). Here k is in the reciprocal axes of the conventional cell."]}, "run_times": {"relaxation_and_ground_state": ["The learned potential PET-MAD, first guess at the structure, which DFT may not use (11 atoms): 11 s on 4 vCPUs (AMD EPYC).", "r²SCAN+U+rVV10 single point (11 atoms, 81 k-points, spin-polarised): 17 s on 4 vCPUs (Intel Xeon).", "r²SCAN+U+rVV10 relaxation, 2 runs (11 atoms, 81 k-points): 8 s (2 steps) and 20 s (9 steps) on 4 vCPUs (Intel Xeon).", "r²SCAN+U+rVV10 relaxation (11 atoms, 375 k-points, 2 steps): 8 s on 16 vCPUs (Intel Xeon).", "r²SCAN+U+rVV10 single point with band energies, 2 runs (11 atoms, 375 k-points): 9 s (bands at 92 k-points) and 10 s (bands at 52 k-points) on 16 vCPUs (Intel Xeon).", "Together these used 11 vCPU-minutes."]}}